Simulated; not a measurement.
{"formula": "BiRhGeO6", "space_group": "P-31c", "property": "plasma frequency and Fermi velocity", "method": {"name": "r²SCAN", "program": "The DFT code and BoltzTraP2 26.3.1", "known_error": "In our tests on 28 metals, its plasma frequencies missed the measured ones by 13% in the median and were mostly too high, most of all in the magnets Fe and FeSn, at 1.7 and 2.6 times the measured."}, "notes": ["BoltzTraP2 interpolated the bands from 315 irreducible k-points. The sums over the Fermi surface are at 300 K, without spin–orbit coupling. The plasma frequency is Drude's, unscreened. All electrons are taken to have one mean free path λ, which isn't calculated. Correlations that make electrons heavier are left out.", "These are the figures of the magnetic order that is given, and can change much with that order.", "The remaining notes are on the crystal's structure and ground state.", "Without a U, r²SCAN can turn an insulating oxide or halide with moments into a metal.", "The magnetic orders were compared without spin–orbit coupling, which is strong on Rh, and can change which is lowest.", "r²SCAN can give a metal moments that are too large, or that the real one lacks, and can choose the wrong order."], "caution": "Some of these results are doubtful; see the notes after them.", "structure": {"cell": {"a": 5.073, "c": 9.789}, "sites": [["Bi", "2b", 0, 0, 0], ["Rh", "2c", "1/3", "2/3", 0.25], ["Ge", "2d", "2/3", "1/3", 0.25], ["O", "12i", 0.0088, 0.3766, 0.6415]], "relaxed_in": "r²SCAN", "starting_structure": "a calculated one from the Alexandria database"}, "values": {"plasma_frequency_eV": 0.33, "rms_fermi_velocity_1e5_m_per_s": 0.71, "resistivity_times_mean_free_path_1e-16_ohm_m2": 351, "lowest_plasma_frequency_eV": 0.17, "highest_plasma_frequency_eV": 0.38, "resistivity_times_mean_free_path_along_best_axis_1e-16_ohm_m2": 258, "resistivity_times_mean_free_path_along_worst_axis_1e-16_ohm_m2": null}, "ground_state": {"method": "r²SCAN", "program": "dft", "energy_above_hull_meV_per_atom": 73, "magnetic_order": "antiferromagnetic"}, "notes_on_the_results": {"notes": ["The plasma frequency is 0.38 eV in the ab plane and 0.17 along c, with a root mean square of 0.33. On their own k-mesh, these sums have 0.10 states per eV and atom at the Fermi level.", "The resistivity times λ is 258 × 10⁻¹⁶ Ω m² in the ab plane and 1200 along c, with a harmonic mean of 351. A product of over 999 isn't given as a value, since it is only rough, and the k-mesh's noise can make it far too low.", "A plasma frequency under 0.2 eV may be mostly the k-mesh's noise.", "In this method it has few carriers, whose number rests on a slight overlap of the bands, so these figures are only rough.", "The remaining notes are on the crystal's structure and ground state.", "The Rh ions lie on a symmetry axis and, by a rough count from the net moment, may have their d level partly filled. Uniform strains that split it led to no clearly lower state, but no run started from a Jahn–Teller distortion that alternates from ion to ion. So r²SCAN could have missed a gap that needs such a distortion, or an order of the orbitals or charges."]}, "run_times": {"this_property": ["r²SCAN single point with band energies, 5 runs (18 atoms, 500 k-points, spin-polarised): from 27 s (bands at 50 k-points) to 1.7 min (bands at 320 k-points) on 16 vCPUs (AMD EPYC), summing to 4.8 min.", "BoltzTraP2, band interpolation and Boltzmann transport, 3 runs (18 atoms, 8 bands): from 3 s (50 irreducible k-points) to 6 s (126 irreducible k-points) on 4 vCPUs (AMD EPYC), summing to 14 s.", "Together these used 78 vCPU-minutes."]}}